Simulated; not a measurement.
{"property": "binding energies and charge levels of a defect pair", "host": "wurtzite GaN", "formula": "GaN", "space_group": "P6_3mc", "defect": "In on a site of Ga next to In on a site of Ga", "symbol": "In_Ga–In_Ga", "method": "The defects' values and the gaps are calculated by DFT, and not measured. The main ones are the hybrid HSE06's, with r²SCAN's beside them where those were obtained. The program is the DFT code, a plane-wave PAW code, at 420 eV, with one mean-value k-point in each supercell. In every functional the cell is held at r²SCAN's lattice, and the host's sites and the distances between them are r²SCAN's. At each charge r²SCAN relaxed many starts in the small cell (sites, bonds made or broken, spins and random moves), and the best of those in the main cell. HSE06 then relaxed the best few at the charges that might be stable, with further starts where a carrier might settle on one atom. Charged cells have Kumagai and Oba's correction (Phys. Rev. B 89, 195205), by our own code, with the static permittivity. Band edges are the perfect crystal's in the same functional, a hybrid's from a coarse mesh plus r²SCAN's change to a fine one, and they aren't shifted to the measured gap. As a check of the size, r²SCAN's lowest structures were relaxed again in the large cell. There is no spin–orbit coupling, dispersion term or vibrational energy. Each run's spin is collinear and fixed. Open shells with no net spin were tried only on dangling bonds in a covalent crystal, or where some moments had turned over by themselves. Holes on separate anions were mostly tried only with parallel spins, so their net spin is undecided.", "known_error": "Against 60 measured levels of pairs, most of them in Si and none a deep one in an oxide, this method's HSE06 missed by 0.09 eV on average and by at most 0.42, so close levels or spins may be in the wrong order, and 14 of the 60 came out metastable or at or beyond a band's edge. Against 18 measured binding energies HSE06 missed by 0.21 eV on average and by at most 0.74, nearly always binding too strongly. Other functionals' values weren't checked against measurements. Levels in wide-gap oxides and nitrides are probably less sure, since they move with the share of exact exchange. The large cell moved about 95% of r²SCAN's levels and bindings by 0.09 eV or less, though it tends to move a layered host's further. Searching 61 defects again, with three times the random moves, found a lower state in HSE06 for 5 of them, by 0.2 to 0.5 eV, and at 7 of 183 stable charges.", "definitions": "The two parts are nearest neighbours of their kinds of site, and an interstitial lies beside its partner or on an atom beside it. A binding energy is the separate parts' energy less the pair's, so it's positive where they attract. At a fixed charge the parts share it in the cheapest way that their counted states allow, which may leave a hole (h⁺) or an electron (e⁻) to the crystal. At a given Fermi level each has its own stable charge, and electrons come and go at that level. A neutral defect is the lowest of its neutral state and its charged ones with their carriers given to the crystal, at the band's edge or self-trapped. Each charge has the lowest sites, shape and spin that were found for it, so a level may join states on unlike sites. Levels are thermodynamic. Stable charges, structures and unlabelled values are HSE06's. A level at or just beyond an edge is of a localised state, and may lie inside the real gap, above all where HSE06's is too narrow. Another functional's values are for the same charges, from its own valence band, and may lie outside its own gap. They're left out where no such state was obtained in it, or its lowest isn't counted. A state isn't counted if a carrier has over 30% of its weight spread on the far half of the atoms, so shallow, hydrogen-like levels are missing, and such a donor or acceptor shows as charged across the gap. Nor is one in which the host breaks down at an extreme charge, by joining its anions with more holes than the parts bring or by further atoms leaving their sites, though most that have a milder charge's shape do count, as do most pairs with v_O at +2. Such states weren't searched in full. A state's energy is its cell's less the perfect cell's, with its electrons exchanged at the valence band's top and no reservoir for its atoms. Its nearest atoms are in Å from its middle. An atom's moment is the spin in its share of the cell, which can be a neighbour's dangling bond's. A small v is a vacancy.", "notes_with_values_in_HSE06_unless_they_name_another_method": [], "band_gap_eV": {"HSE06": 3.2, "r2SCAN": 2.35}, "binding_energies": {"at_fixed_charge": [{"reaction": "In_Ga(0) + In_Ga(0) → In_Ga–In_Ga(0)", "binding_eV": {"HSE06": -0.06, "r2SCAN": -0.06, "r2SCAN_in_the_large_cell": -0.05}}], "by_fermi_level_in_HSE06": [{"fermi_level": "the valence band's top", "reaction": "In_Ga(0) + In_Ga(0) → In_Ga–In_Ga(0)", "binding_eV": {"HSE06": -0.06}}, {"fermi_level": "mid-gap", "reaction": "In_Ga(0) + In_Ga(0) → In_Ga–In_Ga(0)", "binding_eV": {"HSE06": -0.06}}, {"fermi_level": "the conduction band's bottom", "reaction": "In_Ga(0) + In_Ga(0) → In_Ga–In_Ga(0)", "binding_eV": {"HSE06": -0.06}}], "between_neutral_defects_in_HSE06": {"binding_eV": {"HSE06": -0.06}, "with_their_carriers_in_the_crystal": []}, "further_apart_in_r2SCAN": {"charge": 0, "about": "Some pairings beyond nearest neighbours, on the nearest pair's kinds of site, each relaxed once at its spin, with no search. A negative energy means that it's bound more strongly.", "pairings": [{"sites_apart_Å": 4.5, "energy_above_the_nearest_pair_eV": {"r2SCAN": -0.07}}, {"sites_apart_Å": 4.5, "energy_above_the_nearest_pair_eV": {"r2SCAN": -0.06}}]}}, "stable_charges_in_HSE06": [0], "charge_transition_levels": [], "parts_alone": {"In_Ga": {"stable_charges_in_HSE06": [0], "charge_transition_levels": []}}, "states": [{"method": "HSE06", "charge": 0, "stable_for_fermi_levels_eV": [0.0, 3.2], "net_spin_μB": 0, "structure": "One In lies on a 4-fold site of Ga, with 4 N at 2.10 to 2.11 Å. One In lies on a 4-fold site of Ga, with 4 N at 2.09 to 2.10 Å. Those two atoms are 3.26 Å apart.", "energy_eV": {"HSE06": -3633.147}, "of_which_Kumagai_Oba_correction_eV": 0, "nearest_atoms": ["In 0.82 -0.47 -1.33", "In -0.82 0.47 1.33", "N 0.93 -0.53 0.77", "N 2.53 0.54 -1.98", "N 0.80 -2.46 -1.98", "N -2.52 -0.53 0.61", "N -0.79 2.45 0.61", "N -0.80 0.46 3.43", "N -0.93 0.53 -1.95"]}], "search": {"charges_tried": [-2, -1, 0, 1, 2], "r2SCAN_relaxations_in_the_small_cell": 224, "r2SCAN_relaxations_in_the_main_cell": 7, "HSE06_relaxations": 3}, "host_crystal": {"lattice": "relaxed in r²SCAN", "primitive_cell_Å": ["3.1830 0.0000 0.0000", "-1.5915 2.7566 0.0000", "0.0000 0.0000 5.1833"], "atoms_Å": ["Ga 0.0000 1.8377 0.0001", "Ga 1.5915 0.9189 2.5917", "N 0.0000 1.8377 1.9530", "N 1.5915 0.9189 4.5447"], "static_permittivity_in_r2SCAN_xx_yy_zz": [9.6, 9.6, 10.6], "supercells": {"small": {"atoms": 72, "nearest_image_Å": 9.9}, "main": {"atoms": 156, "nearest_image_Å": 12.6, "matrix": [[3, -1, 1], [-2, -3, 2], [1, -2, -2]], "k_point": [0.23, 0.27, 0.25]}, "large": {"atoms": 312, "nearest_image_Å": 16.4}}}, "run_times": ["search of many r²SCAN relaxations, four at a time, in the small cell, 6 runs (72 atoms): 448 to 957 s each on 16 vCPUs (AMD EPYC, Intel Xeon).", "r²SCAN relaxation, in the main cell, 12 runs: 49 to 106 s each on 8 vCPUs (AMD EPYC).", "HSE06 band edges, in the primitive cell (4 atoms): 11 s on 32 vCPUs (AMD EPYC).", "r²SCAN band edges, in the primitive cell, 2 runs (4 atoms): 6 to 9 s each on 32 vCPUs (AMD EPYC).", "HSE06 relaxation, in the main cell, 4 runs: 6 to 20 s each on one H100.", "r²SCAN relaxation, in the large cell: 58 s on 32 vCPUs (AMD EPYC).", "r²SCAN relaxation, in the large cell: 5 s on one H100."]}